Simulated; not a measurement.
{"material": "P6₃/mmc Ti(10-10) on P4/nmm Ta₂Se(001)", "family": "joints between two conductors", "design": {"substrate": "Ta2Se", "film": "Ti", "fit": 1}, "method": "One abrupt interface between two stoichiometric slabs in vacuum, at 0 K, with the film strained to the substrate. Each crystal was relaxed beforehand in r²SCAN+rVV10 in VASP. The learned potential PET-MAD ranked its faces and endings, and with D3 chose the arrangement, and but for a ferromagnet set the film's thinning and inner displacements and each slab's far face, which DFT holds as they are. r²SCAN+rVV10 in our DFT code (PAW, 480 eV, dipole correction) relaxed up to 6 Å on each side of the interface, and the same atoms of each slab alone, for up to three pairs of endings. The values are those of the pair with the highest work of separation less what its two cuts cost in the potential.", "check_against_measurements": {"summary": "The works were compared with published values for 30 pairs. The 6 pairs of solid elements, whose values rest on estimated surface energies, were 0.27 J/m² off (root mean square), but the 24 of a metal on a carbide, nitride or boride, mostly measured as liquid drops and then raised by 28% (the median by which the solid metals' calculated surface energies exceed their liquids' measured surface tensions), were 1.3 J/m² too high on average, and their differences hardly beat predicting none (1.15 against 1.26 J/m²). The work functions of 41 faces, nearly all of elements, were 0.31 eV off, and 0.11 eV too low on average. Works between other compounds, and the distance, are unchecked. About a fifth of the library was added after this comparison: most of its magnets, ordered alloys and semimetals, every crystal of over 24 atoms, and those with Pr, Nd or a noble gas.", "properties": {"work of separation": {"bar": "missed, with an error in a change of 1.18 J/m², against a bar of 0.45 and 1.44 for predicting no change", "least_change_taken_as_resolved": "1.45 J/m²"}, "contact potential": {"bar": "missed, with an error in a change of 0.41 eV, against a bar of 0.30 and 0.82 for predicting no change", "least_change_taken_as_resolved": "0.45 eV"}}}, "warnings": ["Nothing tests whether the two crystals would react, or whether this interface could be grown. Other faces, endings or oxygen contents can give very different values."], "substrate": {"formula": "Ta2Se", "space_group": "P4/nmm", "lattice_lengths_A": [3.366, 3.366, 9.98], "face": "(001)", "cells_in_the_ending": 1, "outer_planes_before_relaxing": "Se, Ta at 1.2 Å, Ta at 2.8 Å", "bare_work_function_eV": 3.73}, "film": {"formula": "Ti", "space_group": "P6_3/mmc", "lattice_lengths_A": [2.93, 2.93, 4.638], "face": "(10-10)", "cells_in_the_ending": 1, "outer_planes_before_relaxing": "Ti, Ti at 0.8 Å, Ti at 2.5 Å", "bare_work_function_eV": 4.01}, "fit": "5 cells of Ti(10-10) on 6 of Ta₂Se(001), with [2-423] along [120], in 68.0 Å² and 122 atoms; the film is strained by +2.8% and −2.6% in the plane and −0.7% along its normal", "values": {"work_of_separation_J_per_m2": 1.94, "shortest_distance_across_A": 2.4, "contact_potential_eV": 0.28}, "standard_errors": {}, "definitions": {"work_of_separation_J_per_m2": "The energy to part the interface into two relaxed slabs, with the film still strained.", "shortest_distance_across_A": "The shortest distance between an atom of the substrate and one of the film.", "contact_potential_eV": "The film's work function less the substrate's, on the bare faces that join."}, "search": ["the learned potential PET-MAD, with D3's dispersion, relaxed 32 placings, and has a work of separation of 2.33 J/m² for this one", "Ta₂Se ends, before relaxing and in one cell of its face, in Se, Ta at 1.2 Å, Ta at 2.8 Å", "Ti ends, before relaxing and in one cell of its face, in Ti, Ti at 0.8 Å, Ti at 2.5 Å"], "other_endings": [], "bonding": "shortest distance across 2.40 Å (Ti–Se, the film's atom first); contacts within 1.17 times their covalent radii and 0.7 Å of both atoms' shortest: Ti–Se 26.5 per nm² at 2.40–3.11 Å, Ti–Ta 1.5 per nm² at 3.11 Å", "structure": {"cell_A": [[3.366, 6.733, 0.0], [-6.733, 6.733, 0.0], [0.0, 0.0, 43.2]], "symbols": "Se Ta Ta Ta Ta Se Se Ta Ta Ta Ta Se Se Ta Ta Ta Ta Se Se Ta Ta Ta Ta Se Se Ta Ta Ta Ta Se Se Ta Ta Ta Ta Se Se Ta Ta Ta Ta Se Se Ta Ta Ta Ta Se Se Ta Ta Ta Ta Se Se Ta Ta Ta Ta Se Se Ta Ta Ta Ta Se Se Ta Ta Ta Ta Se Ti Ti Ti Ti Ti Ti Ti Ti Ti Ti Ti Ti Ti Ti Ti Ti Ti Ti Ti Ti Ti Ti Ti Ti Ti Ti Ti Ti Ti Ti Ti Ti Ti Ti Ti Ti Ti Ti Ti Ti Ti Ti Ti Ti Ti Ti Ti Ti Ti Ti", "substrate_atoms": 72, "positions_from_the_learned_potential_A": [[-3.37, 5.05, 6.92], [-1.69, 3.36, 8.12], [-3.37, 5.05, 9.73], [-1.68, 3.37, 11.25], [-3.37, 5.05, 12.87], [-1.68, 3.37, 14.09], [-3.37, 5.05, 16.86], [-1.68, 3.37, 18.08], [-3.37, 5.05, 19.7], [-1.67, 3.39, 21.2], [-3.43, 5.08, 22.89], [-1.82, 3.42, 23.99], [-3.37, 8.42, 6.92], [-1.69, 6.73, 8.12], [-3.37, 8.42, 9.73], [-1.68, 6.73, 11.25], [-3.37, 8.42, 12.87], [-1.68, 6.73, 14.09], [-3.37, 8.42, 16.86], [-1.68, 6.73, 18.08], [-3.37, 8.42, 19.7], [-1.69, 6.71, 21.19], [-3.32, 8.41, 22.85], [-1.53, 6.74, 23.91], [-3.37, 11.78, 6.92], [-1.69, 10.1, 8.12], [-3.37, 11.78, 9.73], [-1.68, 10.1, 11.25], [-3.37, 11.78, 12.87], [-1.68, 10.1, 14.09], [-3.37, 11.78, 16.86], [-1.68, 10.1, 18.08], [-3.37, 11.78, 19.7], [-1.69, 10.12, 21.23], [-3.36, 11.79, 22.92], [-1.68, 10.03, 24.1], [-0.0, 1.69, 6.92], [-5.05, 6.73, 8.12], [0.0, 1.68, 9.73], [-5.05, 6.73, 11.25], [0.0, 1.68, 12.87], [-5.05, 6.73, 14.09], [0.0, 1.68, 16.86], [-5.05, 6.73, 18.08], [0.0, 1.68, 19.7], [-5.06, 6.75, 21.22], [-0.06, 1.68, 22.9], [-5.05, 6.82, 24.02], [-0.0, 5.05, 6.92], [1.68, 3.36, 8.12], [0.0, 5.05, 9.73], [-5.05, 10.1, 11.25], [0.0, 5.05, 12.87], [-5.05, 10.1, 14.09], [0.0, 5.05, 16.86], [-5.05, 10.1, 18.08], [0.0, 5.05, 19.7], [-5.04, 10.08, 21.21], [0.07, 5.03, 22.9], [-5.04, 10.03, 23.97], [-0.0, 8.42, 6.92], [1.68, 6.73, 8.12], [0.0, 8.42, 9.73], [1.68, 6.73, 11.25], [-0.0, 8.42, 12.87], [1.68, 6.73, 14.09], [-0.0, 8.42, 16.86], [1.68, 6.73, 18.08], [-0.0, 8.42, 19.7], [1.7, 6.71, 21.25], [0.02, 8.45, 22.75], [1.65, 6.77, 24.2], [-0.24, 5.77, 36.28], [2.11, 4.43, 35.53], [1.11, 6.46, 33.88], [-3.27, 11.84, 33.14], [-0.23, 5.78, 31.4], [2.13, 4.44, 30.63], [1.18, 6.46, 28.78], [-3.19, 11.88, 28.26], [-0.09, 6.04, 26.17], [2.24, 4.7, 25.91], [-2.26, 9.81, 36.28], [0.09, 8.47, 35.53], [-0.91, 10.5, 33.88], [-1.92, 2.42, 33.14], [-2.25, 9.82, 31.4], [0.11, 8.48, 30.63], [-0.85, 10.51, 28.74], [-1.91, 2.43, 28.15], [-2.48, 9.55, 26.59], [0.14, 8.75, 25.74], [2.45, 7.12, 36.28], [-5.29, 5.77, 35.53], [0.44, 1.07, 33.88], [-3.94, 6.46, 33.14], [2.47, 7.13, 31.4], [-5.28, 5.78, 30.63], [0.4, 1.14, 28.96], [-4.07, 6.53, 28.2], [2.73, 7.3, 26.5], [-5.11, 5.24, 25.9], [-2.94, 4.43, 36.28], [-0.58, 3.08, 35.53], [-1.58, 5.11, 33.88], [0.77, 3.76, 33.14], [-2.92, 4.43, 31.4], [-0.56, 3.09, 30.63], [-1.5, 5.13, 28.83], [0.91, 3.74, 28.13], [-2.58, 4.53, 26.45], [-0.27, 3.25, 25.85], [-4.96, 8.47, 36.28], [-2.6, 7.12, 35.53], [-3.6, 9.15, 33.88], [-1.25, 7.8, 33.14], [-4.94, 8.47, 31.4], [-2.58, 7.13, 30.63], [-3.52, 9.16, 28.98], [-1.23, 7.73, 28.16], [-4.95, 8.43, 26.06], [-2.86, 6.98, 25.89]], "relaxed_positions_A": [[-3.37, 5.05, 6.92], [-1.69, 3.36, 8.12], [-3.37, 5.05, 9.73], [-1.68, 3.37, 11.25], [-3.37, 5.05, 12.87], [-1.68, 3.37, 14.09], [-3.37, 5.05, 16.86], [-1.68, 3.37, 18.08], [-3.37, 5.05, 19.7], [-1.67, 3.37, 21.22], [-3.43, 5.11, 22.94], [-1.83, 3.4, 24.0], [-3.37, 8.42, 6.92], [-1.69, 6.73, 8.12], [-3.37, 8.42, 9.73], [-1.68, 6.73, 11.25], [-3.37, 8.42, 12.87], [-1.68, 6.73, 14.09], [-3.37, 8.42, 16.86], [-1.68, 6.73, 18.08], [-3.37, 8.42, 19.7], [-1.68, 6.71, 21.2], [-3.32, 8.39, 22.89], [-1.56, 6.7, 23.92], [-3.37, 11.78, 6.92], [-1.69, 10.1, 8.12], [-3.37, 11.78, 9.73], [-1.68, 10.1, 11.25], [-3.37, 11.78, 12.87], [-1.68, 10.1, 14.09], [-3.37, 11.78, 16.86], [-1.68, 10.1, 18.08], [-3.37, 11.78, 19.7], [-1.69, 10.11, 21.23], [-3.34, 11.76, 22.94], [-1.68, 10.05, 24.14], [-0.0, 1.69, 6.92], [-5.05, 6.73, 8.12], [0.0, 1.68, 9.73], [-5.05, 6.73, 11.25], [0.0, 1.68, 12.87], [-5.05, 6.73, 14.09], [0.0, 1.68, 16.86], [-5.05, 6.73, 18.08], [0.0, 1.68, 19.7], [-5.06, 6.74, 21.25], [-0.07, 1.67, 22.97], [-5.06, 6.82, 24.08], [-0.0, 5.05, 6.92], [1.68, 3.36, 8.12], [0.0, 5.05, 9.73], [-5.05, 10.1, 11.25], [0.0, 5.05, 12.87], [-5.05, 10.1, 14.09], [0.0, 5.05, 16.86], [-5.05, 10.1, 18.08], [0.0, 5.05, 19.7], [-5.04, 10.09, 21.23], [0.05, 4.97, 22.92], [-5.03, 10.01, 23.99], [-0.0, 8.42, 6.92], [1.68, 6.73, 8.12], [0.0, 8.42, 9.73], [1.68, 6.73, 11.25], [0.0, 8.42, 12.87], [1.68, 6.73, 14.09], [0.0, 8.42, 16.86], [1.68, 6.73, 18.08], [0.0, 8.42, 19.7], [1.7, 6.71, 21.24], [0.01, 8.41, 22.76], [1.67, 6.71, 24.18], [-0.22, 5.85, 36.4], [2.14, 4.5, 35.65], [1.13, 6.53, 34.0], [-3.24, 11.92, 33.26], [-0.2, 5.85, 31.52], [2.15, 4.51, 30.75], [1.21, 6.59, 28.98], [-3.19, 11.97, 28.34], [-0.08, 6.1, 26.18], [2.24, 4.64, 25.97], [-2.24, 9.89, 36.4], [0.12, 8.54, 35.65], [-0.88, 10.57, 34.0], [-1.9, 2.49, 33.26], [-2.22, 9.89, 31.52], [0.13, 8.55, 30.75], [-0.89, 10.51, 28.84], [-1.82, 2.51, 28.23], [-2.48, 9.54, 26.6], [0.12, 8.84, 25.84], [2.47, 7.19, 36.4], [-5.27, 5.85, 35.65], [0.46, 1.14, 34.0], [-3.92, 6.53, 33.26], [2.49, 7.2, 31.52], [-5.25, 5.85, 30.75], [0.49, 1.23, 29.0], [-4.0, 6.58, 28.31], [2.62, 7.28, 26.53], [-5.14, 5.3, 26.02], [-2.91, 4.5, 36.4], [-0.56, 3.15, 35.65], [-1.56, 5.18, 34.0], [0.8, 3.84, 33.26], [-2.9, 4.51, 31.52], [-0.54, 3.16, 30.75], [-1.57, 5.19, 29.03], [0.81, 3.94, 28.23], [-2.56, 4.59, 26.56], [-0.26, 3.33, 25.87], [-4.93, 8.54, 36.4], [-2.58, 7.19, 35.65], [-3.58, 9.22, 34.0], [-1.22, 7.88, 33.26], [-4.92, 8.55, 31.52], [-2.56, 7.2, 30.75], [-3.57, 9.22, 29.02], [-1.22, 7.74, 28.24], [-5.03, 8.46, 26.2], [-2.85, 6.97, 25.93]], "largest_force_eV_per_A": 0.072}, "run_times": ["structure search with the learned potential PET-MAD and D3 (122 atoms): 205 s on 16 vCPUs (Intel Xeon).", "r²SCAN+rVV10 relaxation of a slab in our DFT code, 3 runs (50 to 122 atoms): 50 to 547 s each on 16 vCPUs (AMD EPYC, Intel Xeon).", "r²SCAN+rVV10 single point of a slab in our DFT code (122 atoms): 341 s on 60 vCPUs (AMD EPYC).", "r²SCAN+rVV10 single point of a slab in our DFT code, 2 runs (50 to 72 atoms): 41 to 66 s each on 16 vCPUs (AMD EPYC)."]}